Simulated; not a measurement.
{"formula": "Na2MgSiO4", "space_group": "Pc", "property": "dielectric response", "method": {"name": "r²SCAN perturbation theory, at 0 K", "program": "dft", "known_error": "In our tests against measurements, in r²SCAN, electronic permittivities of main-group and closed-shell compounds were typically 4% too high (65 crystals), and static ones under 20 were 4% off (85, mostly measured at room temperature)."}, "notes": ["The indices and the reflectance, at normal incidence, hold well below the gap and above the vibrations, and the polarisability is by Clausius and Mossotti's relation. A single permittivity is a mean over directions, and the single index and the reflectance follow from the mean electronic permittivity. The principal indices are listed lowest first, and the birefringence is their spread.", "Tensors have x along a and y in the plane of a and b, and a Born tensor is that of the atom at its site's listed position, with a row for each direction of the field. An element's sites are numbered in the structure's order.", "The listed frequencies are harmonic, at Γ and transverse, with each degenerate set given once. Stability away from Γ wasn't calculated.", "The static permittivity is for a cell that keeps its shape, so it leaves out any part from a piezoelectric strain.", "The remaining notes are on the crystal's structure and ground state.", "The gap in r²SCAN is typically 20 to 30% too narrow, by our tests."], "values": {"static_permittivity": 5.26, "electronic_permittivity": 2.41, "ionic_permittivity": 2.84, "refractive_index": 1.55, "principal_refractive_indices": [1.547, 1.556, 1.558], "birefringence": 0.011, "reflectance_below_the_gap": 0.047, "electronic_polarisability_Å3_per_formula_unit": 7.7, "static_permittivity_tensor": [[5.8, 0, -0.01], [0, 5.19, 0], [-0.01, 0, 4.78]], "electronic_permittivity_tensor": [[2.42, 0, 0], [0, 2.43, 0], [0, 0, 2.39]], "born_charges_e": [{"site": "Na1", "mean": 1.06, "tensor": [[1.08, -0.02, 0], [-0.01, 1.02, 0], [0.01, 0, 1.08]]}, {"site": "Na2", "mean": 1.02, "tensor": [[1.04, 0, -0.02], [0.01, 1.04, 0.01], [0, 0.03, 0.99]]}, {"site": "Mg", "mean": 1.86, "tensor": [[1.88, -0.04, 0.09], [0.02, 1.92, 0.04], [-0.07, -0.11, 1.79]]}, {"site": "Si", "mean": 2.76, "tensor": [[2.76, 0.02, -0.08], [-0.05, 2.74, 0.06], [0.07, -0.09, 2.78]]}, {"site": "O1", "mean": -1.66, "tensor": [[-2.24, 0.1, -0.24], [0.1, -1.3, 0.03], [-0.25, 0.08, -1.45]]}, {"site": "O2", "mean": -1.68, "tensor": [[-1.76, -0.15, 0.41], [-0.13, -1.4, 0.2], [0.41, 0.25, -1.87]]}, {"site": "O3", "mean": -1.68, "tensor": [[-1.37, -0.15, 0], [-0.15, -2.2, -0.26], [0.01, -0.26, -1.46]]}, {"site": "O4", "mean": -1.68, "tensor": [[-1.38, -0.09, -0.17], [-0.07, -1.81, -0.44], [-0.16, -0.44, -1.86]]}], "infrared_active_frequencies_cm-1": [117, 127, 132, 158, 175, 186, 189, 190, 194, 211, 213, 224, 224, 231, 245, 247, 254, 284, 290, 309, 332, 351, 351, 384, 388, 394, 403, 424, 447, 474, 486, 547, 553, 557, 563, 582, 607, 850, 861, 884, 897, 899, 903, 916, 952], "permittivity_that_each_adds": [0.0, 0.02, 0.01, 0.01, 0.02, 0.0, 0.24, 0.03, 0.09, 0.0, 0.23, 0.19, 0.18, 0.1, 0.14, 0.05, 0.1, 0.02, 0.06, 0.0, 0.01, 0.1, 0.03, 0.01, 0.03, 0.14, 0.12, 0.11, 0.07, 0.03, 0.06, 0.02, 0.01, 0.01, 0.06, 0.11, 0.01, 0.01, 0.0, 0.05, 0.1, 0.13, 0.14, 0.0, 0.01], "other_optical_frequencies_cm-1": [], "highest_polar_longitudinal_frequency_cm-1": 996}, "measured": ["Measured on Na2MgSiO4 (isometric): refractive index 1.523 (at 589 nm)."], "structure": {"cell": {"a": 5.246, "b": 5.491, "c": 8.725, "beta": 126.8}, "sites": [["Na", "2a", 0, 0.1702, 0], ["Na", "2a", 0.2516, 0.3161, 0.7553], ["Mg", "2a", 0.735, 0.3147, 0.2494], ["Si", "2a", 0.483, 0.1864, 0.502], ["O", "2a", 0.1458, 0.2122, 0.4729], ["O", "2a", 0.4328, 0.2893, 0.3095], ["O", "2a", 0.5873, 0.1016, 0.0321], ["O", "2a", 0.7544, 0.3436, 0.6928]], "relaxed_in": "r²SCAN", "starting_structure": "a measured one from the Crystallography Open Database"}, "ground_state": {"method": "r²SCAN", "program": "dft", "energy_above_hull_meV_per_atom": 0, "magnetic_order": "none"}, "notes_on_the_results": {"notes": ["Of the 2.84 that the ions add to the mean permittivity, 0.24 comes from the vibration at 189 cm⁻¹ (kinetic energy 74% Na and 20% O) and 0.23 from that at 213 cm⁻¹ (84% Na). The polar vibrations' mean frequency, weighted by what each adds and taken over inverse squares, is 281 cm⁻¹. That leaves out those under 189 cm⁻¹, which together add only 0.05.", "The lowest optical vibration's kinetic energy is 51% O and 32% Na, and the highest one's 59% O and 41% Si."]}, "run_times": {"this_property": ["r²SCAN DFPT Γ-point phonons, permittivity and Born charges with their ground state (16 atoms, 54 k-points, further k-points of its own for the field's response): 68 s on 4 vCPUs (AMD EPYC 9R45)."]}}